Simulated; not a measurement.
{"molecule": "RhCp(CO)(NMe3)", "what": "How carbonyl(cyclopentadienyl)(trimethylamine)rhodium ionises, takes up an electron and breaks into ions, in the gas", "formula": "C9H14NORh", "ligands": {"Cp": "cyclopentadienyl", "CO": "carbonyl", "NMe3": "trimethylamine"}, "about": "Each species is calculated as one molecule in vacuum, in its lowest form found. Molecules are chosen to fill series, and some have never been made.", "series": ["The ions of MCp(CO)(NMe3), in the gas", "The ions of RhCp(CO)L (L neutral), in the gas", "Ions by the loss of Cp from MCp(CO)(NMe3), in the gas", "Ions by the loss of Cp from RhCp(CO)L (L neutral), in the gas", "Ions by the loss of CO from MCp(CO)(NMe3), in the gas", "Ions by the loss of CO from RhCp(CO)L (L neutral), in the gas", "Ions by the loss of NMe3 from MCp(CO)(NMe3), in the gas", "Ions by the loss of L from RhCp(CO)L (L neutral), in the gas"], "method": {"program": "PySCF 2.15.1, with density fitting. Our own code converges most of its orbitals, by direct minimisation, moves the atoms, and does some of its sums in a faster order.", "structures": "Relaxed in ωB97X-D3(BJ) and def2-TZVP (def2-SVP on C and H past 12 atoms), with core potentials beyond Kr, and with diffuse s and p functions for an anion. Differences of its forces gave the harmonic vibrations. Hirshfeld's charges and spins rest on spherical, spin-restricted Hartree–Fock atoms in their ground configurations, with fractional fillings.", "search": "A neutral's shapes, conformers and spins were searched with the learned potential OrbMol-v2, and then with DFT. Each ion was relaxed in its likely spins, first in def2-SVP, from the neutral's structure, from forms that the potential proposed and, with up to 8 atoms, from stretched and bent ones. It's the lowest form that any start reached, even if its bonds changed. Other isomers weren't searched for, and may lie lower.", "energies": "Differences of single points on those structures, with all electrons and scalar relativity (X2C), in x2c-TZVPPall with diffuse s, p and d functions (on H, x2c-TZVPall with a diffuse s). Each electronic state is the lowest found in ωB97X-D3(BJ), and the other methods start from it. Open shells are unrestricted, and so is a singlet where that was found to lower it. The main method is ωB97M-V, whose VV10 term is added after convergence, and B2GP-PLYP is a double hybrid. Each species has the spin that is lowest in ωB97M-V, unless all three other functionals put another lower. PBE0, and r²SCAN more so, tend to spread a hole or an extra electron too widely, which makes such ions too stable. An anion counts only if it holds its electron, in ωB97M-V and at its own structure, since the energy of one that doesn't depends on the basis.", "shared_terms": "Every method's value includes the same spin–orbit shift, from two-component X2C with Boettger's screening, in a split-valence basis, with 30% exact and 70% non-collinear Slater exchange, whose spin part is scaled where a transition metal's spin would otherwise change. In tests that scaling itself lowered a state by up to 0.14 eV (2% of an ionisation energy), and which states had it isn't recorded. The shift can also miss much of a degenerate level's lowering, which matters most in small radicals of heavy metals. Adiabatic values and thresholds are for 0 K, with the same unscaled zero-point energies. Vertical ones have none. An affinity is positive where the anion lies below the neutral.", "neutrals_whose_search_was_refined_in_PBE0-D3(BJ)_in_dft": ["RhCp(CO)(NMe3)", "Cp", "RhCp(NMe3)", "CO", "RhCp(CO)", "NMe3"]}, "checks_against_measurements": ["On 24 measured vertical ionisation energies of transition metals' compounds (d⁰ and d¹⁰ halides and oxides, metallocenes and two carbonyls), ωB97M-V is off by a mean of 0.22 eV (2.3%), which passes the limit of 5% that was set beforehand, as do its trends. It had no case like this one, so this counts as unchecked.", "On 23 measured adiabatic ionisation energies of transition metals' compounds (small oxides, carbonyls, Cp compounds and three monofluorides), ωB97M-V is off by a mean of 0.22 eV (2.9%), which passes the limit of 5% that was set beforehand, as do its trends. It had no case like this one, so this counts as unchecked.", "On 36 measured adiabatic electron affinities of transition metals' compounds (mostly oxides and carbonyls, with only two halides), ωB97M-V is off by a mean of 0.20 eV (9.8%), which passes the limit of 12% that was set beforehand, as do its trends. It had no case like this one, so this counts as unchecked.", "On 14 measured vertical detachment energies (two thirds of them of metal halides' closed-shell anions), ωB97M-V is off by a mean of 0.13 eV (2.7%), but that is too few to judge. It gave no value for 1 more. Its mean signed error is -2.0%, and its largest is 0.22 eV. Its differences between related molecules are 17% off, and 5 of the 5 that are clearly not zero have the right sign. The other methods' mean errors are PBE0-D3(BJ) 11.1% on 14, r²SCAN-D4 15.0% on 14, B2GP-PLYP-D3(BJ) 5.4% on 14, CCSD(T) 1.2% on 14.", "On 16 measured thresholds of dissociative ionisation (of halomethanes, three hydrides and three carbonyls), ωB97M-V is off by a mean of 0.25 eV (2.1%), which passes the limit of 3% that was set beforehand, as do its trends. It had no case like this one, so this counts as unchecked.", "Vertical affinities and the other thresholds have no check of their own."], "check_of_the_search": "120 of these molecules, of up to 25 atoms, were drawn at random and calculated again from other starts, with twice the search. Of 63 main-group ones, 59 kept their ionisation energies and adiabatic affinity within 0.05 eV (about 0.5% of an ionisation energy), and in 1 a value changed by over 0.2 eV or only one search found the ion. Of 57 with a transition metal, 54 kept their ionisation energies and adiabatic affinity within 0.05 eV (about 0.5% of an ionisation energy), and in none a value changed by over 0.2 eV or only one search found the ion.", "check_in_a_second_code": "Psi4 1.11 repeated ωB97M-V's single points for 56 small molecules drawn at random, from its own first guess and with no search for the electronic state. Of 99 adiabatic ionisation energies and affinities, 88 agree within 0.02 eV (about 0.2% of an ionisation energy, or 1% of an affinity), and 9 differ by over 0.1 eV. In 8 of those Psi4's total energies are the higher, as they would be if it stopped in a higher state. The median difference is 0.3 meV. ", "doubts": ["Some of these results are doubtful; see the notes after them."], "ionisation": {"vertical_ionisation_energy": {"eV": {"ωB97M-V": 6.28, "PBE0-D3(BJ)": 6.19, "r²SCAN-D4": 6.16, "B2GP-PLYP-D3(BJ)": 6.35}, "agreement": "They agree on its sign, and span 0.19 eV (3% of ωB97M-V's).", "of_which_eV": {"spin–orbit": -0.01}}, "adiabatic_ionisation_energy": {"eV": {"ωB97M-V": 6.02, "PBE0-D3(BJ)": 5.99, "r²SCAN-D4": 6.03, "B2GP-PLYP-D3(BJ)": 6.17}, "agreement": "They agree on its sign, and span 0.18 eV (3% of ωB97M-V's).", "of_which_eV": {"zero-point": 0.02, "spin–orbit": -0.01}}, "the_ion's_relaxation_from_the_neutral's_structure_in_ωB97M-V_eV": -0.29, "the_orbital_that_is_emptied_in_ωB97M-V": {"percent_on": {"Rh 4d": 50, "C 2p": 42, "O 2p": 4}, "rms_radius_Å": 1.9, "without_that_electron_it_is_a": "doublet"}}, "attachment": {"adiabatic_electron_affinity": {"eV": {"ωB97M-V": 0.13, "PBE0-D3(BJ)": 0.13, "r²SCAN-D4": 0.24, "B2GP-PLYP-D3(BJ)": 0.09}, "agreement": "They agree on its sign, and span 0.15 eV (115% of ωB97M-V's).", "of_which_eV": {"zero-point": 0.16, "spin–orbit": 0.0}}, "anion's_vertical_detachment_energy": {"eV": {"ωB97M-V": 1.27, "PBE0-D3(BJ)": 1.25, "r²SCAN-D4": 1.3, "B2GP-PLYP-D3(BJ)": 1.39}, "agreement": "They agree on its sign, and span 0.14 eV (11% of ωB97M-V's).", "of_which_eV": {"spin–orbit": -0.02}}, "the_extra_electron's_orbital_in_the_relaxed_anion_in_ωB97M-V": {"percent_on": {"Rh 4d": 51, "C 2p": 20, "Rh 5s": 14, "C 2s": 5, "N 2p": 4}, "rms_radius_Å": 1.9, "without_that_electron_it_is_a": "singlet"}, "notes": ["At the neutral's structure, RhCp(CO)(NMe3)⁻ isn't bound in these calculations, so no vertical affinity is given.", "With its dipole of 4.1 D in ωB97M-V, the neutral may hold an electron very weakly at its own structure, farther out than these bases reach."]}, "breaking": {"a_threshold_is": "The least energy that an electron has to bring, for two parts at rest in their lowest forms. An ion can appear later than that, since no barrier or rate of breaking is calculated, and attachment happens only at the molecule's resonances, which aren't calculated either. A negative threshold means that the step gives out energy. To break a bond into neutrals or an ion pair, an electron usually has to excite the molecule first, which can take several eV more than the energy given. Only the breaks that are listed were calculated, and another, such as one within a ligand or the loss of H2 or HX, may need less.", "breaks": [{"parts": [{"species": "Rh(CO)(NMe3)", "name": "carbonyl(trimethylamine)rhodium", "spins": {"Rh(CO)(NMe3)": "doublet", "Rh(CO)(NMe3)⁺": "triplet", "Rh(CO)(NMe3)⁻": "singlet"}, "in_ωB97M-V_eV": {"adiabatic ionisation energy": 6.49, "adiabatic electron affinity": 0.48}}, {"species": "Cp", "name": "cyclopentadienyl radical", "spins": {"Cp": "doublet", "Cp⁺": "triplet", "Cp⁻": "singlet"}, "in_ωB97M-V_eV": {"adiabatic ionisation energy": 8.32, "adiabatic electron affinity": 1.78}}], "thresholds": [{"bond dissociation energy at 0 K": "RhCp(CO)(NMe3) → Rh(CO)(NMe3) + Cp", "eV": {"ωB97M-V": 2.97, "PBE0-D3(BJ)": 2.96, "r²SCAN-D4": 3.01, "B2GP-PLYP-D3(BJ)": 3.19}, "agreement": "They agree on its sign, and span 0.23 eV (8% of ωB97M-V's).", "of_which_eV": {"zero-point": -0.2, "spin–orbit": -0.08}}, {"dissociative ionisation": "e⁻ + RhCp(CO)(NMe3) → Rh(CO)(NMe3)⁺ + Cp + 2 e⁻", "eV": {"ωB97M-V": 9.46, "PBE0-D3(BJ)": 9.45, "r²SCAN-D4": 9.67, "B2GP-PLYP-D3(BJ)": 10.01}, "agreement": "They agree on its sign, and span 0.56 eV (6% of ωB97M-V's).", "of_which_eV": {"zero-point": -0.2, "spin–orbit": -0.06}, "dissociation_energy_of_RhCp(CO)(NMe3)⁺_into_these_in_ωB97M-V_eV": 3.44}, {"dissociative ionisation": "e⁻ + RhCp(CO)(NMe3) → Rh(CO)(NMe3) + Cp⁺ + 2 e⁻", "eV": {"ωB97M-V": 11.29, "PBE0-D3(BJ)": 11.2, "r²SCAN-D4": 11.21, "B2GP-PLYP-D3(BJ)": 11.38}, "agreement": "They agree on its sign, and span 0.18 eV (2% of ωB97M-V's).", "of_which_eV": {"zero-point": -0.12, "spin–orbit": -0.08}, "dissociation_energy_of_RhCp(CO)(NMe3)⁺_into_these_in_ωB97M-V_eV": 5.27}, {"dissociative attachment": "e⁻ + RhCp(CO)(NMe3) → Rh(CO)(NMe3)⁻ + Cp", "eV": {"ωB97M-V": 2.49, "PBE0-D3(BJ)": 2.21, "r²SCAN-D4": 2.08, "B2GP-PLYP-D3(BJ)": 2.02}, "agreement": "They agree on its sign, and span 0.47 eV (19% of ωB97M-V's).", "of_which_eV": {"zero-point": -0.24, "spin–orbit": 0.01}, "dissociation_energy_of_RhCp(CO)(NMe3)⁻_into_these_in_ωB97M-V_eV": 2.62}, {"dissociative attachment": "e⁻ + RhCp(CO)(NMe3) → Rh(CO)(NMe3) + Cp⁻", "eV": {"ωB97M-V": 1.19, "PBE0-D3(BJ)": 1.23, "r²SCAN-D4": 1.32, "B2GP-PLYP-D3(BJ)": 1.36}, "agreement": "They agree on its sign, and span 0.17 eV (14% of ωB97M-V's).", "of_which_eV": {"zero-point": -0.2, "spin–orbit": -0.08}, "dissociation_energy_of_RhCp(CO)(NMe3)⁻_into_these_in_ωB97M-V_eV": 1.32}, {"ion pair": "e⁻ + RhCp(CO)(NMe3) → Rh(CO)(NMe3)⁺ + Cp⁻ + e⁻", "eV": {"ωB97M-V": 7.68, "PBE0-D3(BJ)": 7.72, "r²SCAN-D4": 7.98, "B2GP-PLYP-D3(BJ)": 8.17}, "agreement": "They agree on its sign, and span 0.49 eV (6% of ωB97M-V's).", "of_which_eV": {"zero-point": -0.19, "spin–orbit": -0.06}}]}, {"parts": [{"species": "RhCp(NMe3)", "name": "(cyclopentadienyl)(trimethylamine)rhodium", "spins": {"RhCp(NMe3)": "triplet", "RhCp(NMe3)⁺": "doublet", "RhCp(NMe3)⁻": "doublet"}, "in_ωB97M-V_eV": {"adiabatic ionisation energy": 5.5, "adiabatic electron affinity": -0.07}}, {"species": "CO", "name": "carbon monoxide", "spins": {"CO": "singlet", "CO⁺": "doublet"}, "in_ωB97M-V_eV": {"adiabatic ionisation energy": 14.21}, "notes": ["No form of CO⁻ was found that holds its electron and lies less than 1 eV above CO, in ωB97X-D3(BJ) and without zero-point energy."]}], "thresholds": [{"bond dissociation energy at 0 K": "RhCp(CO)(NMe3) → RhCp(NMe3) + CO", "eV": {"ωB97M-V": 2.01, "PBE0-D3(BJ)": 2.3, "r²SCAN-D4": 2.53, "B2GP-PLYP-D3(BJ)": 2.61}, "agreement": "They agree on its sign, and span 0.60 eV (30% of ωB97M-V's).", "of_which_eV": {"zero-point": -0.14, "spin–orbit": -0.01}}, {"dissociative ionisation": "e⁻ + RhCp(CO)(NMe3) → RhCp(NMe3)⁺ + CO + 2 e⁻", "eV": {"ωB97M-V": 7.51, "PBE0-D3(BJ)": 7.75, "r²SCAN-D4": 7.99, "B2GP-PLYP-D3(BJ)": 7.96}, "agreement": "They agree on its sign, and span 0.48 eV (6% of ωB97M-V's).", "of_which_eV": {"zero-point": -0.1, "spin–orbit": -0.01}, "dissociation_energy_of_RhCp(CO)(NMe3)⁺_into_these_in_ωB97M-V_eV": 1.5}, {"dissociative ionisation": "e⁻ + RhCp(CO)(NMe3) → RhCp(NMe3) + CO⁺ + 2 e⁻", "eV": {"ωB97M-V": 16.23, "PBE0-D3(BJ)": 16.28, "r²SCAN-D4": 16.37, "B2GP-PLYP-D3(BJ)": 16.64}, "agreement": "They agree on its sign, and span 0.41 eV (3% of ωB97M-V's).", "of_which_eV": {"zero-point": -0.14, "spin–orbit": -0.01}, "dissociation_energy_of_RhCp(CO)(NMe3)⁺_into_these_in_ωB97M-V_eV": 10.21}, {"dissociative attachment": "e⁻ + RhCp(CO)(NMe3) → RhCp(NMe3)⁻ + CO", "eV": {"ωB97M-V": 2.08, "PBE0-D3(BJ)": 2.34, "r²SCAN-D4": 2.46, "B2GP-PLYP-D3(BJ)": 3.13}, "agreement": "They agree on its sign, and span 1.05 eV (50% of ωB97M-V's).", "of_which_eV": {"zero-point": -0.23, "spin–orbit": -0.03}, "dissociation_energy_of_RhCp(CO)(NMe3)⁻_into_these_in_ωB97M-V_eV": 2.21}, {"ion pair": "e⁻ + RhCp(CO)(NMe3) → RhCp(NMe3)⁻ + CO⁺ + e⁻", "eV": {"ωB97M-V": 16.3, "PBE0-D3(BJ)": 16.32, "r²SCAN-D4": 16.29, "B2GP-PLYP-D3(BJ)": 17.16}, "agreement": "They agree on its sign, and span 0.87 eV (5% of ωB97M-V's).", "of_which_eV": {"zero-point": -0.23, "spin–orbit": -0.03}}]}, {"parts": [{"species": "RhCp(CO)", "name": "carbonyl(cyclopentadienyl)rhodium", "spins": {"RhCp(CO)": "singlet", "RhCp(CO)⁺": "doublet", "RhCp(CO)⁻": "doublet"}, "in_ωB97M-V_eV": {"adiabatic ionisation energy": 6.74, "adiabatic electron affinity": 1.44}}, {"species": "NMe3", "name": "trimethylamine", "spins": {"NMe3": "singlet", "NMe3⁺": "doublet"}, "in_ωB97M-V_eV": {"adiabatic ionisation energy": 7.72}, "notes": ["No form of NMe3⁻ was found that holds its electron and lies less than 1 eV above NMe3, in ωB97X-D3(BJ) and without zero-point energy."]}], "thresholds": [{"bond dissociation energy at 0 K": "RhCp(CO)(NMe3) → RhCp(CO) + NMe3", "eV": {"ωB97M-V": 1.42, "PBE0-D3(BJ)": 1.41, "r²SCAN-D4": 1.51, "B2GP-PLYP-D3(BJ)": 1.59}, "agreement": "They agree on its sign, and span 0.18 eV (13% of ωB97M-V's).", "of_which_eV": {"zero-point": -0.13, "spin–orbit": -0.01}}, {"dissociative ionisation": "e⁻ + RhCp(CO)(NMe3) → RhCp(CO)⁺ + NMe3 + 2 e⁻", "eV": {"ωB97M-V": 8.16, "PBE0-D3(BJ)": 8.17, "r²SCAN-D4": 8.31, "B2GP-PLYP-D3(BJ)": 8.48}, "agreement": "They agree on its sign, and span 0.32 eV (4% of ωB97M-V's).", "of_which_eV": {"zero-point": -0.1, "spin–orbit": -0.01}, "dissociation_energy_of_RhCp(CO)(NMe3)⁺_into_these_in_ωB97M-V_eV": 2.15}, {"dissociative ionisation": "e⁻ + RhCp(CO)(NMe3) → RhCp(CO) + NMe3⁺ + 2 e⁻", "eV": {"ωB97M-V": 9.15, "PBE0-D3(BJ)": 8.97, "r²SCAN-D4": 8.97, "B2GP-PLYP-D3(BJ)": 9.29}, "agreement": "They agree on its sign, and span 0.32 eV (3% of ωB97M-V's).", "of_which_eV": {"zero-point": -0.17, "spin–orbit": -0.01}, "dissociation_energy_of_RhCp(CO)(NMe3)⁺_into_these_in_ωB97M-V_eV": 3.13}, {"dissociative attachment": "e⁻ + RhCp(CO)(NMe3) → RhCp(CO)⁻ + NMe3", "eV": {"ωB97M-V": -0.02, "PBE0-D3(BJ)": -0.1, "r²SCAN-D4": -0.14, "B2GP-PLYP-D3(BJ)": -0.04}, "agreement": "They leave its sign open, as one is within 0.05 eV of zero, and span 0.12 eV.", "of_which_eV": {"zero-point": -0.18, "spin–orbit": -0.01}, "dissociation_energy_of_RhCp(CO)(NMe3)⁻_into_these_in_ωB97M-V_eV": 0.11}, {"ion pair": "e⁻ + RhCp(CO)(NMe3) → RhCp(CO)⁻ + NMe3⁺ + e⁻", "eV": {"ωB97M-V": 7.7, "PBE0-D3(BJ)": 7.46, "r²SCAN-D4": 7.32, "B2GP-PLYP-D3(BJ)": 7.66}, "agreement": "They agree on its sign, and span 0.38 eV (5% of ωB97M-V's).", "of_which_eV": {"zero-point": -0.22, "spin–orbit": -0.01}}]}], "notes": ["In ωB97M-V the lowest dissociative ionisation here is e⁻ + RhCp(CO)(NMe3) → RhCp(NMe3)⁺ + CO + 2 e⁻, at 7.51 eV. It's the lowest in the other methods too.", "In ωB97M-V the lowest dissociative attachment here is e⁻ + RhCp(CO)(NMe3) → RhCp(CO)⁻ + NMe3, at -0.02 eV. It's the lowest in the other methods too."]}, "structures": [{"species": "RhCp(CO)(NMe3)", "spin": "singlet", "in_ωB97X-D3(BJ)": {"parts": [{"part": "Rh", "count": 1, "Hirshfeld_charge_e": 0.18}, {"part": "Cp", "count": 1, "distances_Å": {"Rh–C": [2.167, 2.299, 2.299, 2.321, 2.321]}, "Hirshfeld_charge_e": -0.21}, {"part": "CO", "count": 1, "distances_Å": {"Rh–C": 1.82}, "Hirshfeld_charge_e": -0.17}, {"part": "NMe3", "count": 1, "distances_Å": {"Rh–N": 2.171}, "Hirshfeld_charge_e": 0.2}], "angles_degrees": {"C–Rh–Cp": [136], "C–Rh–N": [91], "Cp–Rh–N": [133]}, "zero_point_energy_eV": 5.921, "atoms_Å": "Rh 0.000 0.000 0.000; C 0.295 2.165 0.714; C -1.026 1.644 0.971; C -0.931 0.640 2.002; C 0.437 0.425 2.240; C 1.196 1.370 1.442; H 0.544 2.983 0.041; H -1.954 2.060 0.579; H -1.764 0.112 2.464; H 0.859 -0.290 2.946; H 2.281 1.479 1.453; C -1.079 -0.338 -1.427; O -1.756 -0.563 -2.337; C 1.923 -1.325 -1.921; N 1.362 -1.588 -0.582; C 2.472 -1.659 0.385; C 0.665 -2.888 -0.593; H 1.115 -1.298 -2.662; H 2.424 -0.348 -1.918; H 2.647 -2.114 -2.201; H 3.004 -0.699 0.401; H 2.071 -1.859 1.386; H 3.178 -2.463 0.107; H 0.232 -3.074 0.398; H -0.148 -2.867 -1.329; H 1.368 -3.704 -0.850"}}, {"species": "RhCp(CO)(NMe3)⁺", "spin": "doublet", "⟨S²⟩_in_ωB97M-V": 0.75, "spins_relaxed": ["doublet", "quartet"], "starts_relaxed": {"by the learned potential": 32, "by DFT": 4}, "in_ωB97X-D3(BJ)": {"parts": [{"part": "Rh", "count": 1, "Hirshfeld_charge_e": 0.37, "Hirshfeld_spin": 0.63}, {"part": "Cp", "count": 1, "distances_Å": {"Rh–C": [2.177, 2.209, 2.212, 2.246, 2.251]}, "Hirshfeld_charge_e": 0.21, "Hirshfeld_spin": 0.29}, {"part": "CO", "count": 1, "distances_Å": {"Rh–C": 1.926}, "Hirshfeld_charge_e": 0.07, "Hirshfeld_spin": 0.05}, {"part": "NMe3", "count": 1, "distances_Å": {"Rh–N": 2.144}, "Hirshfeld_charge_e": 0.35, "Hirshfeld_spin": 0.04}], "angles_degrees": {"C–Rh–Cp": [128], "C–Rh–N": [95], "Cp–Rh–N": [135]}, "zero_point_energy_eV": 5.945, "atoms_Å": "Rh 0.000 0.000 0.000; C 0.423 2.064 0.791; C -0.973 1.784 0.781; C -1.223 0.699 1.702; C 0.023 0.280 2.229; C 1.046 1.085 1.618; H 0.927 2.838 0.212; H -1.735 2.340 0.234; H -2.199 0.280 1.946; H 0.178 -0.528 2.943; H 2.113 1.019 1.828; C -1.379 -0.516 -1.243; O -2.256 -0.762 -1.915; C 1.793 -1.315 -1.962; N 1.364 -1.556 -0.562; C 2.564 -1.555 0.308; C 0.714 -2.885 -0.466; H 0.926 -1.367 -2.633; H 2.254 -0.321 -2.043; H 2.528 -2.078 -2.271; H 3.084 -0.593 0.220; H 2.264 -1.717 1.351; H 3.252 -2.362 0.004; H 0.364 -3.050 0.561; H -0.143 -2.935 -1.149; H 1.432 -3.678 -0.738"}}, {"species": "RhCp(CO)(NMe3)⁻", "spin": "doublet", "⟨S²⟩_in_ωB97M-V": 0.76, "starts_relaxed": {"by the learned potential": 28, "by DFT": 3}, "in_ωB97X-D3(BJ)": {"parts": [{"part": "Rh", "count": 1, "Hirshfeld_charge_e": 0.08, "Hirshfeld_spin": 0.8}, {"part": "Cp", "count": 1, "distances_Å": {"Rh–C": [2.456, 2.462, 2.551, 2.554, 2.602]}, "Hirshfeld_charge_e": -0.65, "Hirshfeld_spin": 0.11}, {"part": "CO", "count": 1, "distances_Å": {"Rh–C": 1.799}, "Hirshfeld_charge_e": -0.42, "Hirshfeld_spin": 0.0}, {"part": "NMe3", "count": 1, "distances_Å": {"Rh–N": 2.61}, "Hirshfeld_charge_e": -0.01, "Hirshfeld_spin": 0.08}], "angles_degrees": {"C–Rh–Cp": [151], "C–Rh–N": [94], "Cp–Rh–N": [115]}, "zero_point_energy_eV": 5.759, "atoms_Å": "Rh 0.000 0.000 0.000; C 0.321 2.033 1.512; C -0.999 1.590 1.802; C -0.918 0.284 2.363; C 0.455 -0.084 2.412; C 1.226 1.001 1.885; H 0.593 2.989 1.060; H -1.919 2.141 1.593; H -1.759 -0.331 2.687; H 0.849 -1.013 2.830; H 2.315 1.050 1.821; C -0.673 -0.167 -1.660; O -1.098 -0.296 -2.751; C 1.944 -2.069 -1.725; N 1.719 -1.942 -0.295; C 2.955 -1.646 0.404; C 1.059 -3.116 0.245; H 0.990 -2.258 -2.235; H 2.347 -1.124 -2.117; H 2.653 -2.897 -1.959; H 3.372 -0.702 0.023; H 2.755 -1.517 1.477; H 3.713 -2.453 0.276; H 0.849 -2.961 1.313; H 0.096 -3.256 -0.266; H 1.677 -4.038 0.127"}}], "notes_on_the_results": {"doubts": ["The double hybrid lies 0.84 eV outside the other functionals' range for e⁻ + RhCp(CO)(NMe3) → RhCp(NMe3)⁻ + CO⁺ + e⁻ (and over 0.6 eV for 1 more threshold). Either side may be wrong, as where one determinant describes a species badly.", "The singlet of Rh(CO)(NMe3)⁺ lies too close to its triplet to be sure of its spin.", "The methods disagree on the spin of RhCp(NMe3)⁻: the quartet is lower in B2GP-PLYP-D3(BJ), by up to 0.07 eV. The relaxed RhCp(NMe3)⁻ is taken as the doublet in every method.", "In the reference determinant of B2GP-PLYP-D3(BJ), RhCp(NMe3)⁻ is a mixture of spins (⟨S²⟩ is 1.68, against 0.75 for a pure doublet), which makes B2GP-PLYP-D3(BJ) less sure.", "In B2GP-PLYP-D3(BJ), RhCp(NMe3)⁻ slid away from the electronic state that it started in.", "The methods disagree on the spin of RhCp(CO): the triplet is lower in r²SCAN-D4, by up to 0.03 eV. The relaxed RhCp(CO) is taken as the singlet in every method."]}, "run_times": ["ωB97X-D3(BJ) relaxations of a neutral species, with its vibrations, and its single points in four functionals and with spin–orbit coupling, and its ions at that structure, its Hartree–Fock orbitals and its dipole in small fields, in PySCF, 2 runs (24 to 26 atoms): 1,947 to 2,249 s each on 16 vCPUs (AMD EPYC).", "search over the ions' shapes, conformers and spins, with the learned potential OrbMol-v2, 6 runs (10 to 26 atoms): 28 to 287 s each on 4 vCPUs (AMD EPYC).", "ωB97X-D3(BJ) relaxations of a cation, with its vibrations, and its single points in four functionals and with spin–orbit coupling, in PySCF, 2 runs (24 to 26 atoms): 1,468 to 2,875 s each on 16 vCPUs (AMD EPYC).", "ωB97X-D3(BJ) relaxations of an anion, with its vibrations, and its single points in four functionals and with spin–orbit coupling, in PySCF, 2 runs (24 to 26 atoms): 3,555 to 4,773 s each on 16 vCPUs (AMD EPYC).", "search over shapes, conformers and spins, with the learned potential OrbMol-v2 (16 atoms): 38 s on 4 vCPUs (AMD EPYC).", "ωB97X-D3(BJ) relaxations of a neutral species, with its vibrations, and its single points in four functionals and with spin–orbit coupling, and its ions at that structure, its Hartree–Fock orbitals and its dipole in small fields, in PySCF, 2 runs (13 to 16 atoms): 1,160 to 1,164 s each on 8 vCPUs (AMD EPYC).", "ωB97X-D3(BJ) relaxations of a cation, with its vibrations, and its single points in four functionals and with spin–orbit coupling, in PySCF, 2 runs (13 to 16 atoms): 653 to 1,566 s each on 8 vCPUs (AMD EPYC).", "ωB97X-D3(BJ) relaxations of an anion, with its vibrations, and its single points in four functionals and with spin–orbit coupling, in PySCF, 2 runs (13 to 16 atoms): 1,092 to 1,712 s each on 8 vCPUs (AMD EPYC, Intel Xeon).", "ωB97X-D3(BJ) relaxations of a neutral species, with its vibrations, and its single points in four functionals and with spin–orbit coupling, and its ions at that structure, its Hartree–Fock orbitals and its dipole in small fields, in PySCF, 3 runs (2 to 13 atoms): 21 to 519 s each on 4 vCPUs (AMD EPYC).", "ωB97X-D3(BJ) relaxations of a cation, with its vibrations, and its single points in four functionals and with spin–orbit coupling, in PySCF, 3 runs (2 to 13 atoms): 26 to 537 s each on 4 vCPUs (AMD EPYC).", "ωB97X-D3(BJ) relaxations of an anion, with its vibrations, and its single points in four functionals and with spin–orbit coupling, in PySCF (10 atoms): 441 s on 4 vCPUs (AMD EPYC).", "ωB97X-D3(BJ) relaxations of an anion, in PySCF, 2 runs (2 to 13 atoms): 14 to 129 s each on 4 vCPUs (AMD EPYC)."]}